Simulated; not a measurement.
{"formula": "Na3LaAc2Te6", "space_group": "C2/m", "property": "refractive index and optical absorption", "method": {"name": "r²SCAN+rVV10 by independent particles, moved to HSE06's gap, without excitons, local fields, phonons or spin–orbit coupling", "program": "dft", "known_error": "In our tests on 54 crystals with direct gaps over 1.2 eV, it missed the refractive index measured below the gap by 3% on average, while Abbe numbers were about a quarter too high, and absorption near the edge was often only half the measured."}, "notes": ["If p, d or f levels of Te form a band edge, spin–orbit coupling mixes them, which can brighten a weak or forbidden transition, though not one that parity forbids. r²SCAN+rVV10 misplaces the f levels of La, so the transitions from or to them are unreliable.", "The onsets share the error of HSE06's gap. In our tests on 150 semiconductors to which it gave 1 to 4 eV, HSE06 missed the measured gap by 0.3 eV on average, and was up to about 1 eV too narrow in ionic ones.", "Coordinates of k are in the reciprocal axes of the conventional cell.", "The remaining notes are on the crystal's structure and ground state.", "The gap in r²SCAN+rVV10 is typically 20 to 30% too narrow, by our tests.", "With spin–orbit coupling a gap in r²SCAN+rVV10 is usually too narrow, so it needn't be nearer the real one than the gap without."], "caution": "Some of these results are doubtful; see the notes after them.", "values": {"refractive_index_at_long_wavelengths": 2.52, "electronic_permittivity": 6.33, "refractive_index_at_589_nm": 2.8, "refractive_index_at_589_nm_by_polarisation": {"at 36° from c": 2.69, "along b": 2.85, "at 47° from a": 2.85}, "birefringence_at_long_wavelengths": 0.109, "birefringence_at_589_nm": 0.157, "abbe_number": null, "onset_of_direct_absorption_at_1_per_μm_eV": 2.79, "onset_above_band_gap_eV": 0.63, "onset_of_direct_absorption_at_10_per_μm_eV": 2.88, "direct_absorption_at_589_nm_per_μm": 0, "efficiency_of_an_ideal_solar_cell_0.5_μm_thick_by_direct_absorption_percent": 5.7}, "structure": {"cell": {"a": 20.124, "b": 4.707, "c": 9.2, "beta": 101.36}, "sites": [["Na", "2a", 0, 0, 0], ["Na", "4i", 0.3331, 0, 0.6661], ["La", "2c", 0, 0, 0.5], ["Ac", "4i", 0.3342, 0, 0.1686], ["Te", "4i", 0.1644, 0, 0.5776], ["Te", "4i", 0.1656, 0, 0.0861], ["Te", "4i", 0.4984, 0, 0.7428]], "relaxed_in": "r²SCAN+rVV10", "starting_structure": "a calculated one from the Alexandria database"}, "ground_state": {"method": "r²SCAN+rVV10", "program": "dft", "energy_above_hull_meV_per_atom": 2, "magnetic_order": "none"}, "notes_on_the_results": {"notes": ["Every transition is moved up by 0.30 eV, which makes the least direct gap 2.30 eV, as in HSE06. The band gap in HSE06 is 2.16 eV, and without phonons nothing is absorbed between the two.", "The transition across r²SCAN+rVV10's least direct gap, at a point near k = (0.44, 0, 0.06), is forbidden or nearly so: its Kane energy 2|p|²/m is under 0.01 eV. The first transition at that point whose mean Kane energy is 1 eV or more lies 0.59 eV higher.", "Direct absorption that is under 1 per μm, but can still matter in a thick piece, begins at the least direct gap of 2.30 eV.", "The polarisations' onsets lie close together: their spread, from where one reaches 1 per μm to where all do, is 0.02 eV.", "Up to 9 eV, the mean ε₂, smoothed by 0.1 eV, has peaks of 8.7 at 3.3 eV and 12 at 5.5 eV.", "The mean index rises by 0.3313 from 656 to 486 nm, for an Abbe number of 5.4, which doesn't count, since the crystal absorbs at or near those wavelengths.", "Sunlight (AM1.5G) offers 11.3 mA/cm² above the band gap of 2.16 eV, of which a film 500 nm thick on a mirror, with no reflection at its front, absorbs 3.4 by direct transitions. With only the radiative loss of a perfect absorber with that gap, a film's efficiency would be 5.7%.", "Spin–orbit coupling, which is left out, narrows the least direct gap by 0.23 eV, and may move the onsets by as much. The absorption at 589 nm could then be much stronger."]}, "run_times": {"this_property": ["HSE06 single point with band energies (12 atoms, 25 k-points, bands at 8 k-points): 42 s on 32 vCPUs (Intel Xeon).", "r²SCAN+rVV10 single point with independent-particle optics, 2 runs (12 atoms, 36 k-points): 88 s (1 k-point for the optics, 61 empty bands) and 27 min (109 empty bands, k·p interpolation between the k-points) on 4 vCPUs (Intel Xeon).", "Together these used 2.3 vCPU-hours."]}}